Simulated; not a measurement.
{"formula": "K2Ag2GeS4", "space_group": "Fddd", "property": "barrier to an ion's migration", "of": {"ion": "Ag", "charge": 1, "mechanism": "vacancy", "path": "the easiest"}, "method": {"name": "r²SCAN in a supercell, on paths from nudged elastic bands in the learned potential PET-MAD", "program": "The DFT code, with UPET 0.3.1 and ASE 3.30 for the paths", "known_error": ""}, "notes": ["The barrier is the least energy, above the lowest form of one isolated vacancy, at which the hops that were found join into an endless path. The energy to make the vacancy, its binding to other defects, and zero-point motion are left out.", "The supercell has 54 atoms and repeats every 11.7 Å, with the crystal's lattice held. The vacancy is made by removing Ag⁺, against a uniform background charge, so no polaron goes with it.", "The potential's own figures come from structures that the learned potential PET-MAD relaxed and DFT didn't. The potential was trained on r²SCAN, and has no notion of charge.", "The search follows a limited number of forms and hops, and can miss a lower path.", "Fixed settings of the search for hops, unless a run says otherwise: BFGS relaxes the defect's forms to 0.015 eV/Å or for 150 steps, whichever comes first. Each hop is first relaxed halfway along, in up to 5 of the roomiest ways past the atoms in between. Only hops that may bear on a barrier, and a few more, get a band, by one of those ways. Another way gets one only if its middle lies below that band's top, so a lower way can be missed. A band starts with 5 to 9 images between its ends, and has springs of 1 eV/Å² and the improved tangent. FIRE moves it to 0.3 eV/Å or for 25 steps, and then, with its top image climbing and looser limits for the others, to 0.04 eV/Å or for 80 steps. A band that passes a resting place is split there. A top image that hasn't settled is then moved on its own, by BFGS. A hop is given up if its ends relax to other places, if over 0.12 eV/Å is left on its top image, or if an atom jumps over 2.2 Å between images. In a larger cell BFGS relaxes each form and saddle to 0.01 eV/Å or for 110 steps, with a saddle kept from moving along its unstable mode, or along its band if none is found. It counts as lost there if its fastest atom's distance to one of its 4 nearest neighbours changes by over 0.3 Å. Any band still running 120 minutes into the search is stopped, and so is any relaxation at 180 minutes.", "Fixed settings of the denser bands in PET-MAD: up to 12 hops that still have no saddle, and may decide the easiest path or the barrier that was asked for, get such bands from two starts, and keep the lower. Those have 7 to 35 images between their ends, whatever number the run has set, and springs of 5 eV/Å². FIRE moves them whole for up to 250 steps, and only then do their top images climb, by BFGS. They are given up 220 minutes into the search, and in this potential the search's other two limits on time are 180 minutes longer than usual.", "Fixed settings of DFT's correction of a hop: it takes up to 10 quasi-Newton steps, which start from the potential's force constants and move no atom over 0.2 Å. They end once the next is predicted to change the energy by under 0.02 eV, or 0.06 after the last that is allowed, and that change is added. A saddle whose first forces reach 0.15 eV/Å (rms) is also tested by a step off it, if any step is left.", "The remaining notes are on the crystal's structure and ground state.", "The crystal's relaxation began in space group C2/c with 18 atoms in the primitive cell, and ended within 0.03 Å of the higher symmetry of space group Fddd.", "r²SCAN puts Cu's and Ag's filled d levels too high, so such a compound's gap is typically 0.6 to 1.1 eV too narrow, and can close."], "caution": "Some of these results are doubtful; see the notes after them.", "structure": {"origin_choice": 2, "cell": {"a": 6.378, "b": 13.378, "c": 21.075}, "sites": [["K", "16g", 0.125, 0.125, 0.3123], ["Ag", "16g", 0.125, 0.125, 0.5516], ["Ge", "8a", 0.125, 0.125, 0.125], ["S", "32h", 0.0668, 0.273, 0.4357]], "relaxed_in": "r²SCAN", "starting_structure": "a measured one from the Crystallography Open Database"}, "values": {"barrier_eV": 0.9, "path_crosses_the_crystal": "in all three directions", "hops_calculated_in_DFT": [{"between": "two Ag sites", "length_Å": 4.3, "saddle_above_the_lowest_form_eV": 0.9}, {"between": "two Ag sites", "length_Å": 4.3, "saddle_above_the_lowest_form_eV": 0.9}], "neighbours_of_the_moving_ion": {"at_the_limiting_saddle": "2 S at 2.29 Å and 2 K at 3.35 Å", "nearest_other_atom_there": "S at 3.85 Å", "nearest_S_there_had_they_not_moved": "1.82 Å", "nearest_S_when_it_is_on_its_lattice_site": "2 at 2.41 Å"}, "by_the_learned_potential_alone": {"barrier_without_size_correction_eV": 0.91, "energies_along_the_limiting_hop_without_size_correction_eV": [0.0, 0.08, 0.32, 0.72, 0.91, 0.91, 0.91, 0.73, 0.29, 0.08, 0.0], "limiting_hop_bows_by_Å": 0.2}}, "ground_state": {"method": "r²SCAN", "program": "dft", "energy_above_hull_meV_per_atom": 0, "magnetic_order": "none"}, "notes_on_the_results": {"notes": ["The path also needs 1 other kind of hop, with a lower saddle, which this calculation left to the potential.", "The barrier isn't corrected for the strain between the defect and its periodic copies, which is often worth 0.1 eV. The potential's correction, from a cell of 324 atoms (21.1 Å), wasn't applied, since not every form and saddle could be followed into that cell.", "On the potential's vacancy and saddle, r²SCAN found forces of 0.06 eV/Å (rms). Relaxing them in r²SCAN moved atoms by up to 0.07 Å. That took 1 step for the vacancy and 1 step for the saddle.", "Of 5 candidate hops, the potential has a finished band for 3. With no correction for the cell's size, it has the limiting hop's top at 0.91 eV. The lowest hop that this calculation left to the potential is one of 3.09 Å along c, with its top at 0.08 eV. Those with no finished band include one of 6.23 Å, whose roughly relaxed middle lies at 1.72 eV.", "Joining hops into one network in all three directions takes 0.90 eV, by a calculation that rests partly on structures which only the potential relaxed.", "In the supercell the potential has 0.91 eV for the saddle that limits its own easiest path, and on the same structures, with no atom moved, a second potential, PET-OMat, has 0.83 eV."]}, "run_times": {"this_property": ["The learned potential PET-MAD, relaxations and nudged elastic bands for a vacancy's hops, then single points of the smaller cell in PET-OMat (53 atoms, at least 3 paths, minima and saddles relaxed again with 323 atoms): 86 s on 16 vCPUs (Intel Xeon).", "The learned potential PET-MAD, finite-difference Hessian to precondition DFT's steps, 3 runs (53 atoms): 34 to 45 s each on 4 vCPUs (AMD EPYC), summing to 2.0 min.", "r²SCAN single point, 6 runs (53 atoms, 1 k-point, charged cell): 16 to 26 s each on 4 vCPUs, summing to 2.1 min.", "Together these used 39 vCPU-minutes."]}}